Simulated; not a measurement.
{"formula": "LaPd6Si6", "space_group": "Ibam", "property": "optical response and colour of a metal", "method": {"name": "r²SCAN", "program": "dft", "known_error": "In our tests on 21 metals, its reflectance near 633 nm missed the measured one by 4 percentage points in the median, but by 19 to 28 in copper, TiN and AuAl₂, and in an earlier test by 38 in VN."}, "notes": ["The spectrum is that of independent particles, without local fields or spin–orbit coupling. The free electrons' damping isn't calculated, but taken as 0.1 eV. The transitions between bands are smeared by 0.1 eV, and their lifetimes, which would smooth peaks and dips, are left out.", "A reflectance is a flat surface's at normal incidence, and the colour is that of its mirror reflection in daylight. They and ε are means over polarisations. The film is free-standing and has that mean ε, and the sunlight is AM1.5G. The sphere is far smaller than the wavelength, and a value for a range is a mean over photon energy.", "r²SCAN misplaces the f levels of La, so the transitions from or to them are unreliable.", "The lowest plasmon is taken as the first energy at which ε₁ rises through zero with an ε₂ under 2, or under 5 if that zero is sharp. The strongest peak of energy loss can lie far higher. Over 8 eV ε₁ often grazes zero, so the plasmon can be many eV wide, and another zero could have counted. Its energy hasn't been tested against measurement."], "structure": {"cell": {"a": 8.144, "b": 8.293, "c": 12.053}, "sites": [["La", "4a", 0, 0, 0.25], ["Pd", "8j", 0.1785, 0.032, 0], ["Pd", "16k", 0.1367, 0.3598, 0.3214], ["Si", "8j", 0.0599, 0.7666, 0], ["Si", "16k", 0.165, 0.3408, 0.1174]], "relaxed_in": "r²SCAN", "starting_structure": "a guess, made by putting other elements into another crystal's structure, and relaxing or resizing it with learned potentials"}, "values": {"unscreened_plasma_energy_of_free_electrons_eV": 2.87, "least_unscreened_plasma_energy_over_polarisations_eV": 2.33, "polarisation_of_plasmon_and_onset": "along a", "lowest_plasmon_eV": 16.4, "interband_onset_eV": null, "reflectance_percent": {"450 nm": 48, "550 nm": 51, "633 nm": 50, "650 nm": 50}, "permittivity_at_633_nm": {"ε1": 4.6, "ε2": 19}, "interband_ε2": {"0.5 eV": 39, "0.75 eV": 39, "1 eV": 34, "1.25 eV": 29, "1.5 eV": 25, "2 eV": 19, "3 eV": 15, "5 eV": 8.8}, "colour_CIELAB": {"L*": 76, "a*": -1, "b*": 2, "C*": 2}, "sunlight_absorbed_by_an_opaque_piece_percent": 46, "daylight_through_a_10_nm_film_percent": 23, "width_of_hyperbolic_range_eV": 0.0, "absorption_of_a_small_sphere_in_water_um2_per_um3": {"400 to 700 nm": 14, "700 to 1350 nm": 4.9}, "mean_interband_ε2_from_800_to_2500_nm": 33}, "ground_state": {"method": "r²SCAN", "program": "dft", "energy_above_hull_meV_per_atom": 0, "magnetic_order": "none"}, "notes_on_the_results": {"notes": ["The free electrons' plasma energy is 2.87 eV (3.2 along a, 3.1 along b and 2.3 along c). The plasmon is given for light polarised along a, where the crystal conducts best. That polarisation's ε₁ first rises through zero at 0.56 eV, but with an ε₂ of 54 that is too damped to count as a plasmon. The lowest zero that is sharp, or has little loss, is the plasmon at 16.40 eV.", "For light polarised along a, the ε₂ of the transitions between bands is already over 1 at 0.3 eV, the lowest energy that is looked at, so no onset is given. A clear window, in which it stays under 1 just above the plasmon, is looked for only where the plasmon lies under 5 eV.", "At 633 nm, depending on the polarisation, it reflects 52% along a, 49% along b and 50% along c, a contrast of 3 points.", "The absorption of a small sphere of it in water has no strong, clear peak between 0.5 and 5 eV, but rises to 50 μm² per μm³ by 5 eV. The sphere's plasmon needs ε₁ near −3.5 and a small ε₂.", "From 2.80 eV to 4.20 eV, ε₁ is negative for one polarisation and positive for another, and that is the widest of several such stretches. But to count as hyperbolic it has to be larger in size than ε₂ in both, and no such range is 0.05 eV wide. Within that stretch it comes nearest at 3.28 eV, where ε is −0.69 + 12i along a, 0.95 + 14i along b and 0.31 + 14i along c."]}, "run_times": {"this_property": ["r²SCAN single point with independent-particle optics (26 atoms, 144 k-points, 36-point k-mesh for the optics, 350 bands, k·p interpolation between the k-points): 65 s on 16 vCPUs (AMD EPYC)."]}}